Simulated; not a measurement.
{"formula": "CaAgSeF", "space_group": "P4/nmm", "property": "large polarons", "method": {"name": "r²SCAN, by Fröhlich's model and Feynman's solution of it, from the band masses, the Born charges and the vibrations at Γ", "program": "dft", "known_error": "In our tests on six simple semiconductors and halides, the electrons' coupling lay within 20% of the value that follows from measurements in five (listed by Devreese, arXiv:cond-mat/0004497) and was half of it in CuCl (whose measured phonon we took from memory), and holes, edges of d or f bands and compounds of Pb, Bi or Po weren't tested."}, "notes": ["Spin–orbit coupling is left out. Where an edge is made of the levels of Se, other than s levels, it can change that carrier's mass severalfold, and the other values change with the mass.", "Masses are in electron masses, at the polar phonons' energy from each band edge, and α is the Fröhlich coupling. The model leaves out short-range forces, which can trap a carrier whatever its α.", "The remaining notes are on the crystal's structure and ground state.", "r²SCAN puts Cu's and Ag's filled d levels too high, so such a compound's gap is typically 0.6 to 1.1 eV too narrow, and can close."], "structure": {"origin_choice": 2, "cell": {"a": 3.991, "c": 9.229}, "sites": [["Ag", "2a", 0.75, 0.25, 0], ["Ca", "2c", 0.25, 0.25, 0.3624], ["Se", "2c", 0.25, 0.25, 0.7899], ["F", "2b", 0.75, 0.25, 0.5]], "relaxed_in": "r²SCAN", "starting_structure": "a calculated one, made by putting other elements into a structure from the Materials Project or the Crystallography Open Database and relaxing it with the learned potential PET-OMat"}, "values": {"electron_frohlich_coupling": 1.7, "electron_polaron_binding_meV": 48, "electron_polaron_mass_m_e": 0.41, "hole_frohlich_coupling": null, "hole_polaron_binding_meV": null, "hole_polaron_mass_m_e": null, "mean_longitudinal_polar_phonon_meV": 27}, "ground_state": {"method": "r²SCAN", "program": "dft", "energy_above_hull_meV_per_atom": 21, "magnetic_order": "none"}, "notes_on_the_results": {"notes": ["ε∞ is 5.44 and ε₀ is 19.2, and 1/ε∞ − 1/ε₀, as a mean over directions, is 0.132. The longitudinal polar modes that screen most lie between 15 and 48 meV. One mean stands for them only roughly.", "Electrons, at Γ: the conductivity mass is 0.30, and α uses ⟨√m⟩² = 0.30. Summed over the polar modes, α is 1.70, and with a mean phonon of 28 meV the length √(ħ/2mω) is 21.3 Å. The polaron is bound by 48.0 meV, and its mass is 0.41.", "Holes, at Γ: their bands are flat in some direction, so they have no mass, and the model doesn't apply."]}, "run_times": {"this_property": ["r²SCAN DFPT Γ-point phonons, permittivity and Born charges with their ground state (8 atoms, 100 k-points, further k-points of its own for the field's response): 29 s on 16 vCPUs (AMD EPYC).", "r²SCAN DFPT Γ-point phonons with their ground state (8 atoms, 384 k-points): 36 s on 16 vCPUs (AMD EPYC).", "r²SCAN single point with band energies (8 atoms, 64 k-points, bands at 49 k-points): 13 s on 4 vCPUs (Intel Xeon).", "Together these used 18 vCPU-minutes."]}}